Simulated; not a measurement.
{"formula": "SrIrO3", "space_group": "R-3c", "property": "Bader charges", "method": {"name": "r²SCAN, with Bader's analysis of the density", "program": "our DFT code", "known_error": "In our tests on over 100 crystals, our DFT code's and VASP's mean charges of an element differed by 0.01 e in the median, and by about 0.3 e at most, in perchlorates, where our DFT code's match a calculation with all the electrons."}, "notes": ["A Bader charge is not an oxidation state: in a salt it's usually smaller, and in an alloy it also counts how the atoms share the space.", "Our own script averages the atoms' charges, and gives any maximum of the density on a bond between two like atoms of a non-metal or metalloid to those atoms.", "Electrons between the atoms, as in an electride, count as an atom's unless the density has a maximum there.", "The values leave out spin–orbit coupling.", "The remaining notes are on the crystal's structure and ground state.", "Without a U, r²SCAN can turn an insulating oxide or halide with moments into a metal.", "The magnetic orders were compared without spin–orbit coupling, which is strong on Ir, and can change which is lowest.", "r²SCAN can give a metal moments that are too large, or that the real one lacks, and can choose the wrong order."], "structure": {"cell": {"a": 5.671, "c": 13.229}, "sites": [["Sr", "6a", 0, 0, 0.25], ["Ir", "6b", 0, 0, 0], ["O", "18e", 0.4273, 0, 0.25]], "relaxed_in": "r²SCAN", "starting_structure": "a calculated one from the Alexandria database"}, "values": {"mean_charges_e": {"Sr": 1.63, "Ir": 1.74, "O": -1.12}, "mean_basin_volumes_Å3": {"Sr": 15.1, "Ir": 12.1, "O": 11.4}}, "ground_state": {"method": "r²SCAN", "program": "our DFT code", "energy_above_hull_meV_per_atom": 57, "magnetic_order": "ferromagnetic"}, "notes_on_the_results": {"notes": ["The remaining notes are on the crystal's structure and ground state.", "The crystal's relaxation began in space group I4/mcm with 10 atoms in the primitive cell, and didn't keep that symmetry.", "The crystal lies 57 meV per atom above another structure of this formula, one built by analogy with a form of CaIrO₃, in space group Cmcm.", "Another structure of this formula, one from the Materials Project in space group C2/c, lies 21 meV per atom below the crystal.", "Spin–orbit coupling takes the ground state's largest spin moment from 0.47 to 0.24 μB."]}, "run_times": {"this_property": ["Our DFT code, r²SCAN single point with Bader charges (20 atoms, 512 k-points, spin-polarised): 67 s on 16 vCPUs (AMD EPYC)."]}}